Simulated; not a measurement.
{"formula": "SrAgSF", "space_group": "P4/nmm", "property": "electronic permittivity and Born charges", "method": {"name": "HSE06 perturbation theory, with the ions held, on the structure from r²SCAN", "program": "dft", "known_error": "In our tests of HSE06 on 19 crystals without moments, the electronic permittivity was typically 2% from the measured one, and at worst 35% too low."}, "notes": ["The indices and the reflectance, at normal incidence, hold well below the gap and above the vibrations, and the polarisability is by Clausius and Mossotti's relation. A single permittivity is a mean over directions, and the single index and the reflectance follow from the mean electronic permittivity. The principal indices are listed lowest first, and the birefringence is their spread.", "Tensors have x along a and y in the plane of a and b, and a Born tensor is that of the atom at its site's listed position, with a row for each direction of the field.", "The structure's stability wasn't tested in HSE06.", "The remaining notes are on the crystal's structure and ground state.", "r²SCAN puts Cu's and Ag's filled d levels too high, so such a compound's gap is typically 0.6 to 1.1 eV too narrow, and can close."], "structure": {"origin_choice": 2, "cell": {"a": 4.065, "c": 9.12}, "sites": [["Ag", "2a", 0.75, 0.25, 0], ["Sr", "2c", 0.25, 0.25, 0.345], ["S", "2c", 0.25, 0.25, 0.8066], ["F", "2b", 0.75, 0.25, 0.5]], "relaxed_in": "r²SCAN", "starting_structure": "a calculated one from the Materials Project"}, "values": {"electronic_permittivity": 4.5, "refractive_index": 2.12, "principal_refractive_indices": [1.978, 2.191, 2.191], "birefringence": 0.213, "reflectance_below_the_gap": 0.129, "electronic_polarisability_Å3_per_formula_unit": 9.69, "electronic_permittivity_tensor": [[4.8, 0, 0], [0, 4.8, 0], [0, 0, 3.91]], "born_charges_e": [{"site": "Ag", "mean": 0.97, "tensor": [[1.15, 0, 0], [0, 1.15, 0], [0, 0, 0.61]]}, {"site": "Sr", "mean": 2.81, "tensor": [[2.65, 0, 0], [0, 2.65, 0], [0, 0, 3.14]]}, {"site": "S", "mean": -2.16, "tensor": [[-2.46, 0, 0], [0, -2.46, 0], [0, 0, -1.56]]}, {"site": "F", "mean": -1.62, "tensor": [[-1.34, 0, 0], [0, -1.34, 0], [0, 0, -2.19]]}]}, "ground_state": {"method": "r²SCAN", "program": "dft", "energy_above_hull_meV_per_atom": 0, "magnetic_order": "none"}, "run_times": {"this_property": ["HSE06 single point (8 atoms, 32 k-points): 14 s on 16 vCPUs (Intel Xeon).", "HSE06 DFPT permittivity and Born charges with their ground state (8 atoms, 32 k-points, 128-point k-mesh for the field's response in a reduced basis, 18-point k-mesh for the exact exchange in that response): 3.1 min on 32 vCPUs (AMD EPYC).", "Together these used 1.7 vCPU-hours."]}}